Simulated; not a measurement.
{"subject": "Diffusion of one Mn adatom on bare β-Si₃N₄(0001)", "series": ["Adatoms on bare β-Si₃N₄(0001), in which the adatom changes", "Mn adatoms on bare faces of compounds and semiconductors, in which the substrate changes"], "substrate": "The cell has H₁₈N₆₀Si₄₅ and one adatom, in 13.16 × 13.16 Å at 120°, and is 22.8 Å high. The slab was cut from the bulk crystal, with five atomic planes. Its lowest layers are held at the bulk's places, and their cut bonds are capped with H. Its top was annealed with the learned potential PET-MAD-S 1.6, and r²SCAN+rVV10 then chose among several forms. Its lattice constants are r²SCAN+rVV10's. This is the cleaved face, whose threefold Si and twofold N atoms have states in the gap. The crystal's own narrow channels run straight through the slab, to its held back. So a structure in which the slab's atoms have moved far can count some of that gain as binding. The clean slab was relaxed in each semilocal method, also from one random shake, which found nothing lower by over 0.02 eV.", "method": {"r²SCAN+rVV10": "Plane-wave PAW in the DFT code, with a cutoff of 510 eV (the middle of a smooth one), 2 × 2 k-points centred on Γ, Gaussian smearing of 0.01 eV extrapolated to zero, and a dipole correction. Spin is collinear, with a free moment. Each site and saddle is converged to 0.03 eV/Å on DFT's own forces, and each saddle's DFT curvature along its path is negative or nearly zero, unless a doubt says otherwise. Forces had an SCF tolerance of 1e-6 eV an atom, which is looser than the default. Each energy had the default, and the program's search for lower electronic states.", "rev-vdW-DF2": "Converged in the same way in the same cell, with a cutoff of 510 eV. Its points began at r²SCAN+rVV10's, and it had no search of its own for other sites or paths.", "PBEsol": "Converged in the same way in the same cell, with a cutoff of 510 eV. Its points began at r²SCAN+rVV10's, and it had no search of its own for other sites or paths.", "HSE06+D3(BJ)": "Single points on r²SCAN+rVV10's structures, at 510 eV, with the search for lower electronic states. D3 has its published weights, under which its coefficients can jump along a path, so the barriers are HSE06's without it. Only each route's highest saddle was repeated.", "search": "The learned potential PET-OMat-S v1.0.0, corrected to this case's 39 r²SCAN+rVV10 points, proposed the structures. From 17 unlike places it found 5 sites and traced 9 paths between sites. Exchange with the surface's atoms isn't covered. Every energy here is DFT's, but which sites a saddle joins, and the stability of each point in other directions, rest on that corrected potential. Routes that stop at a minimum beneath the surface weren't sought.", "left_out": "The energies have no zero-point or thermal part, and no spin–orbit coupling. The cell is neutral, and the surface has no defects but those named."}, "known_errors": ["Against 87 measured barriers on flat faces, mostly of metals, r²SCAN+rVV10's median error is 26% (0.08 eV), more often too high than too low, which misses our mark of 20%. Between cases that share an adatom or a substrate and differ by over 0.1 eV, it has the right order in 169 of 186 pairs, with a mean error of 47% of the mean difference. The measurements have errors too, and those of different laboratories sometimes differ severalfold. Only 9 of them aren't on metals (Ge(001), Si(001), TiO2(110), graphene), and there the median error is 31% (0.09 eV), or 26% in PBEsol.", "Against 26 measured adsorption energies of metal atoms, nearly all on metals, r²SCAN+rVV10's median error is 26% (0.53 eV; always guessing the measured median gives 15%), and it binds too strongly in 21. That misses our mark of 10%.", "A harder search from other starts, begun on another potential, was made for 19 random cases of this sort (4 slower ones, on the less symmetric faces above all, had not ended, and may do worse). It changed 1 of 18 barriers by over 0.03 eV (+0.12 eV), and 3 more had a value in only one of the searches. Rearranged structures are only met by chance, and it met one over 0.1 eV below the usual search's lowest in 4 of those cases. In one its lowest site was 0.1 eV (3%) lower.", "Thicker or wider slabs of this sort weren't tried with an adatom."], "meanings": "An adsorption energy is from the clean slab and the free atom, and is negative where the atom binds. A barrier for hopping is the highest saddle on the lowest route that was found from the adatom's lowest site to a copy of it, less that site's energy. A structure counts as rearranged, and not as a site, if an atom of the slab has left its place, or if the adatom lies over 2 Å below where it would touch the slab from above (by covalent radii).", "doubts": ["Some of these results are doubtful; see the notes after them."], "energies_eV": {"barrier for hopping, in the easiest direction": {"r²SCAN+rVV10": 1.549, "rev-vdW-DF2": 1.347, "PBEsol": 1.625, "HSE06": 1.54}, "adsorption energy": {"r²SCAN+rVV10": -4.49, "rev-vdW-DF2": -4.255, "PBEsol": -4.788, "HSE06+D3(BJ)": -4.155}}, "agreement_between_methods": ["The barrier for hopping spans 0.278 eV among these 4 methods, or 18% of their mean size.", "The adsorption energy spans 0.633 eV among these 4 methods, or 14% of their mean size.", "They agree on the sign of each energy that more than one of them gives."], "rates_per_second": {"about": "At 25, 100, 250 and 400 °C, for crossing one copy of that saddle from the site that its barrier counts from, by transition-state theory with no tunnelling or recrossing. Every method takes r²SCAN+rVV10's prefactors, which treat the adatom alone, on a held slab, as a quantum harmonic oscillator. The prefactors haven't been checked against measurements, and an error of 0.1 eV in a barrier changes a rate 49-fold at 25 °C and 5.6-fold at 400 °C.", "hopping, in the easiest direction": {"prefactor": "3.1e12, 3.1e12, 3.1e12, 3.1e12 (from vibrations of 3.9, 4.9 and 6.9 THz at the site, and 4.7 and 8.9 THz across the saddle)", "r²SCAN+rVV10": "2.0e-14, 3.7e-9, 3.7e-3, 7.8e0", "rev-vdW-DF2": "5.2e-11, 2.0e-6, 3.3e-1, 2.5e2", "PBEsol": "1.0e-15, 3.5e-10, 6.8e-4, 2.1e0", "HSE06": "2.8e-14, 4.9e-9, 4.5e-3, 9.1e0", "fastest_over_slowest": "5.0e4, 5.7e3, 4.8e2, 1.2e2"}}, "routes_in_r²SCAN+rVV10": {"barrier for hopping, in the easiest direction": "Routes of this height span the whole plane. On the corrected potential one of them has 7 moves, of 3.2, 0.5, 0.2, 1.3, 0.2, 0.5 and 3.4 Å, and advances by (-6.6, 3.8) Å. A move of under 0.3 Å is the surface's own rearrangement, such as a dimer's flip."}, "sites_and_saddles_in_r²SCAN+rVV10": {"lowest site": {"nearest_neighbours_A": "1 N at 2.04, 1 N at 2.14, 1 N at 2.26, 1 Si at 2.53, 1 Si at 2.57", "height_over_the_clean_slab's_outermost_atom_A": 0.17, "most_displaced_atom_of_the_slab": "N, by 0.37 Å", "adatom's_Bader_charge_e": 1.22, "adatom's_Hirshfeld_moment_muB": 4.14, "cell's_moment_muB": 3.0, "highest_filled_and_lowest_empty_level_at_the_sampled_k_points_from_the_vacuum_eV": {"r²SCAN+rVV10": [-5.44, -3.54], "HSE06+D3(BJ)": [-5.76, -3.2]}, "atoms_around_the_adatom_A": "Mn 0.00 0.00 0.00; N -0.12 1.98 -0.48; N -1.55 -1.40 -0.46; N 1.94 -1.07 -0.44; Si -2.49 -0.01 -0.42; Si 1.56 2.00 -0.42; Si 1.42 -2.59 -0.69; N -2.21 0.87 -1.91; Si -1.10 2.21 -1.84; N 2.14 1.27 -1.91; Si 2.72 -0.35 -1.82; Si -1.40 -2.40 -1.83; N 0.31 -2.76 -1.95; N -0.15 2.18 -3.33; N -1.85 -1.57 -3.32; N 2.23 -1.18 -3.32"}, "saddle of the hop": {"energy_over_the_lowest_site_eV": 1.549, "nearest_neighbours_A": "1 N at 1.84, 1 Si at 2.54", "height_over_the_clean_slab's_outermost_atom_A": 1.11, "most_displaced_atom_of_the_slab": "Si, by 0.35 Å", "adatom's_Bader_charge_e": 0.96, "adatom's_Hirshfeld_moment_muB": 4.17, "cell's_moment_muB": 3.0, "highest_filled_and_lowest_empty_level_at_the_sampled_k_points_from_the_vacuum_eV": {"r²SCAN+rVV10": [-5.15, -4.54], "HSE06+D3(BJ)": [-5.39, -4.34]}, "adatom's_rough_share_of_the_motion_along_the_path": 0.95, "atoms_around_the_adatom_A": "Mn 0.00 0.00 0.00; N 1.03 0.64 -1.39; Si -1.31 -1.66 -1.40; Si 0.07 0.66 -2.84; Si 2.72 0.39 -1.31; N -0.95 -0.74 -2.85; N -3.06 1.04 -1.31; N -0.68 -3.17 -1.35; N -0.93 2.05 -2.79; N -3.08 -1.76 -1.11; N 3.45 2.02 -1.12"}}, "clean_surface": {"band_edges_on_a_Γ_centred_3x3_mesh_from_the_vacuum_eV": {"r²SCAN+rVV10": [-6.19, -3.34], "HSE06+D3(BJ)": [-6.75, -3.02]}, "the_same_at_the_k_points_of_the_adatom's_runs,_which_can_miss_the_edges": {"r²SCAN+rVV10": [-6.19, -3.35], "HSE06+D3(BJ)": [-6.75, -3.03]}}, "free_atom": {"moment_muB": {"r²SCAN+rVV10": 5.0, "rev-vdW-DF2": 5.0, "PBEsol": 5.0, "HSE06+D3(BJ)": 5.0}}, "notes_on_the_results": {"doubts": ["For the saddle of the hop, the program warned in HSE06+D3(BJ) of changed filling."]}, "run_times": ["r²SCAN+rVV10 relaxation of a clean slab (123 atoms): 97 s on 16 vCPUs (AMD EPYC).", "search for sites and paths on the learned potential PET-OMat-S v1.0.0 (124 atoms): 1,892 s on 16 vCPUs (Intel Xeon).", "r²SCAN+rVV10 single points that steer the search in the DFT code, 12 runs (124 atoms): 120 to 358 s each on 16 vCPUs (AMD EPYC, AMD EPYC 9755, Intel Xeon).", "search for sites and paths on the learned potential PET-OMat-S v1.0.0, corrected to the DFT points so far, 3 runs (124 atoms): 770 to 2,379 s each on 16 vCPUs (Intel Xeon).", "r²SCAN+rVV10 points that settle a minimum, and its search for lower states, in the DFT code, 2 runs (124 atoms): 410 to 886 s each on 16 vCPUs (AMD EPYC, Intel Xeon).", "r²SCAN+rVV10 points that settle a saddle, and its search for lower states, in the DFT code (124 atoms): 765 s on 16 vCPUs (AMD EPYC 9755).", "r²SCAN+rVV10 single point of a clean slab, with the search for lower states, in the DFT code (123 atoms): 93 s on 16 vCPUs (AMD EPYC).", "r²SCAN+rVV10 states of a free atom in the DFT code (1 atoms): 39 s on 8 vCPUs (AMD EPYC).", "r²SCAN+rVV10 single point of a clean slab, for its band edges, in the DFT code (123 atoms): 9 s on one H200.", "r²SCAN+rVV10 single points for the adatom's vibrations in the DFT code, 2 runs (124 atoms): 163 to 1,103 s each on 16 vCPUs (AMD EPYC, Intel Xeon).", "rev-vdW-DF2 relaxation of a clean slab, 2 runs (123 atoms): 43 to 146 s each on 16 vCPUs (AMD EPYC).", "rev-vdW-DF2 single point of a clean slab, with the search for lower states, in the DFT code (123 atoms): 86 s on 16 vCPUs (AMD EPYC).", "rev-vdW-DF2 states of a free atom in the DFT code (1 atoms): 78 s on 8 vCPUs (Intel Xeon).", "rev-vdW-DF2 points that settle a minimum, and its search for lower states, in the DFT code (124 atoms): 237 s on 16 vCPUs (AMD EPYC).", "rev-vdW-DF2 points that settle a saddle, and its search for lower states, in the DFT code (124 atoms): 284 s on 16 vCPUs (AMD EPYC).", "PBEsol relaxation of a clean slab, 2 runs (123 atoms): 29 to 96 s each on 16 vCPUs (AMD EPYC).", "PBEsol single point of a clean slab, with the search for lower states, in the DFT code (123 atoms): 79 s on 16 vCPUs (AMD EPYC).", "PBEsol states of a free atom in the DFT code (1 atoms): 24 s on 8 vCPUs (Intel Xeon).", "PBEsol points that settle a minimum, and its search for lower states, in the DFT code (124 atoms): 439 s on 16 vCPUs (Intel Xeon).", "PBEsol points that settle a saddle, and its search for lower states, in the DFT code (124 atoms): 206 s on 16 vCPUs (AMD EPYC).", "HSE06+D3(BJ) single point of a clean slab, with the search for lower states, in the DFT code (123 atoms): 34 s on one H100.", "HSE06+D3(BJ) states of a free atom in the DFT code (1 atoms): 58 s on 8 vCPUs (Intel Xeon).", "HSE06+D3(BJ) single point of a clean slab, for its band edges, in the DFT code (123 atoms): 9 s on one H100.", "HSE06+D3(BJ) single points, with the search for lower states, in the DFT code (124 atoms): 110 s on one H100."]}